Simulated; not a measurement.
{"formula": "GeSe2", "space_group": "Fdd2", "property": "point defect", "of": {"defect": "Br on Se's site", "site": ["Se", "16b", 0.0866, 0.2306, 0.0891]}, "method": {"name": "r²SCAN+rVV10 supercell at one k-point, searched from several starting structures in PBEsol, corrected for its size, and set against HSE06's band edges", "program": "VASP 6.6.1, with our DFT code for the band edges and the permittivity, and pydefect 0.10.1 for the correction", "known_error": "Twenty donors' levels were 0.15 eV from measured ones on average, but the seven deeper than 0.1 eV were 0.4 off and the worst 1.4; formation energies were 0.5 eV off for Schottky and Frenkel pairs, nearly all in halides, and a like calculation of neutral oxygen vacancies was 0.8 eV off."}, "notes": ["The remaining notes are on the crystal's structure and ground state.", "The gap in r²SCAN+rVV10 is typically 20 to 30% too narrow, by our tests."], "caution": "Some of these results are doubtful; see the notes after them.", "values": {"host_band_gap_eV": 2.48, "stable_charges": [1, 0, -1], "transition_levels": [{"charges": "+1/0", "above_valence_band_eV": 1.3, "below_conduction_band_eV": 1.18}, {"charges": "0/-1", "above_valence_band_eV": 1.49, "below_conduction_band_eV": 1.0}], "formation_energy_with_fermi_level_at_valence_band_top_eV": {"+1": -0.18, "0": 1.12, "-1": 2.61}, "formation_energy_with_fermi_level_in_mid_gap_eV": 1.06, "growth_for_these_energies": {"favours_the_defect": "most", "chemical_potentials_from_elements_at_0_K_eV": {"Br": -1.08, "Se": -0.39}, "in_equilibrium_with": ["Br₂ gas at 1000 K and 1 bar", "solid GeSe from Alexandria"]}, "unpaired_electrons": {"+1": 0, "0": 1, "-1": 0}, "capture_of_a_carrier": {"charge_before": 0, "captures": "hole", "zero_phonon_line_eV": 1.31, "relaxation_energy_eV": 0.77, "mean_phonon_energy_meV": 12, "huang_rhys_factor": 66.0, "classical_barrier_to_nonradiative_capture_eV": 0.09, "emission_peak_if_radiative_eV": 0.53, "emission_width_at_300_K_eV": 0.47}}, "structure": {"cell": {"a": 12.382, "b": 23.671, "c": 7.163}, "sites": [["Ge", "8a", 0, 0, 0], ["Ge", "16b", 0.1235, 0.1383, -0.0163], ["Se", "16b", 0.0484, 0.0746, 0.2051], ["Se", "16b", 0.0579, 0.1288, 0.6748], ["Se", "16b", 0.0866, 0.2306, 0.0891]], "relaxed_in": "r²SCAN+rVV10", "starting_structure": "a calculated one from the Materials Project"}, "ground_state": {"method": "r²SCAN+rVV10", "program": "our DFT code", "energy_above_hull_meV_per_atom": 11, "magnetic_order": "none"}, "notes_on_the_results": {"notes": ["Charges from +1 to −1 were calculated, in a supercell of 54 atoms whose images lie 12.4 Å apart. There, at one mean-value k-point, away from Γ, VASP relaxed twelve defect structures with PBEsol, and then, with r²SCAN+rVV10, the best at each charge that the defect held. A relaxation stops, often at its first step in the second functional, once it is predicted to gain under 4 meV more in the first or 8 meV in the second, and that gain is counted. One that runs out of steps may have up to 50 meV left. The size correction (after Kumagai and Oba) uses a static permittivity of 6.5 to 9.6 by axis. Of three sites it is on the one that is lowest at a charge of +1, by 0.10 and 0.10 eV in PBEsol. Its other charges were started only there, and on another site its levels may differ.", "Aligned by the mean electrostatic potential, HSE06's valence-band top lies 0.34 eV below r²SCAN+rVV10's, and its conduction-band bottom 0.31 eV above r²SCAN+rVV10's, whose gap is 1.83 eV with the supercell's settings. Unless it is said below, a deep level stays put while those edges move, so its depth changes by that edge's shift.", "At a charge of +1, it has 2 Ge at 2.51 to 2.56 Å, where Se had 2 Ge at 2.37 Å. At a charge of 0, with one unpaired electron and 58% of the atoms' spin on one Ge and one Se, it has 1 Ge at 2.35 Å, where Se had 2 Ge at 2.37 Å (of which 1 Ge is now 3.06 Å away), and lies 0.5 Å off the site, and one Se atom has moved 0.8 Å away from the defect's site. At a charge of −1, it has 1 Ge at 2.34 Å, where Se had 2 Ge at 2.37 Å (of which 1 Ge is now 3.20 Å away), and lies 0.8 Å off the site, and one Se atom has moved 0.9 Å away from the defect's site.", "At a charge of 0 the defect can capture a hole from the valence-band top, which frees 1.31 eV. The atoms then move, by 13.6 amu^½ Å in mass-weighted distance, and give 0.77 eV to phonons, so the emission peaks at 0.53 eV. Of that relaxation, 0.05 eV is the correction for the cell's size, mostly for the ions' polarisation beyond it. The motion and its forces are only those within the cell. By the forces that set off that motion, the phonons' mean energy is 12 meV, and so the Huang–Rhys factor is 66. That makes the band 0.22 eV wide at half its height in the cold, and 0.47 eV at 300 K. The two states' parabolas cross 0.09 eV up, which is the classical barrier to capture without light. Any error in HSE06's gap passes into these energies. Stiff modes rule the phonons' mean energy, so the Huang–Rhys factor is a lower bound. In our tests in GaN, this method's emission peaks were 0.15 to 0.9 eV too low.", "Br₂ is taken as no richer than at 1000 K and 1 bar, and all else is at 0 K. With the Fermi level less than 0.18 eV above the valence-band top its energy is below zero, so it would form until it had pushed the Fermi level back.", "The charge 0 is stable by only 0.09 eV, which is within this method's error, so it may not be stable at all. Only the nearest neighbours are listed, so longer bonds may be left out. HSE06 often makes so wide a gap too narrow, by a few tenths of an eV or, in the widest, by over 2 eV, so levels may lie further from one edge or both than is given, and one just inside the true gap may be missed. The edges' error also passes into the formation energies of charged states, and of those with a shallow or localised carrier.", "The remaining notes are on the crystal's structure and ground state.", "The crystal lies 11 meV per atom above another structure of this formula, one from the Materials Project in space group I-42d."]}, "run_times": {"this_property": ["Our DFT code, r²SCAN single point, 2 runs (18 atoms): 23 s (21 k-points) and 60 s (81 k-points) on 4 vCPUs (Intel Xeon 6975P-C).", "Our DFT code, r²SCAN single point with band energies, 5 runs (18 atoms): from 23 s (21 k-points, bands at 10 k-points) to 1.7 min (63 k-points, bands at 4 k-points) on 4 vCPUs, summing to 4.9 min.", "Our DFT code, HSE06 single point with band energies (18 atoms, 21 k-points, bands at 3 k-points): 3.7 min on 16 vCPUs (AMD EPYC).", "Our DFT code, r²SCAN DFPT Γ-point phonons, permittivity and Born charges with their ground state (18 atoms, 32 k-points, further k-points of its own for the field's response): 9.2 min on 4 vCPUs (AMD EPYC).", "pydefect, finite-size charge corrections, 13 runs: 1 to 2 s each on 4 vCPUs, summing to 24 s.", "Its runs, timed or not, include those on the perfect crystal, and any on an element, but not those behind its hull of competing phases."]}}